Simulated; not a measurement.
{"formula": "YAlO3", "space_group": "P6_3/mmc", "property": "the gap and the moments in a hybrid functional", "method": {"name": "a hybrid functional, starting from the crystal as relaxed in r²SCAN", "program": "dft", "settings": {"hybrid": "r2SCAN0"}, "run_in": "r²SCAN0", "as_run": ["The DFT code calculated the crystal as relaxed in r²SCAN, with no atom moved, in r²SCAN0, which has 25% exact exchange at every range, with the rest of exchange and correlation from r²SCAN."], "in_general": "Bands and any moments are made self-consistent in the hybrid from the ground state's magnetic order, with atoms held and without spin–orbit coupling. The less a crystal screens, the more exact exchange it needs. In our tests against 125 nonmagnetic solids' measured gaps, HSE06 was mostly nearer where PBE0 gave under 5 eV, which averaged 0.5 too wide. PBE0 was nearer above. Beyond 6.5 eV both fell short. The DFT code gives the levels and the moments, and our own scripts find the band edges among them.", "caveats": ["This hexagonal YAlO₃ follows an early report. A later study finds that compound to hold carbonate."]}, "notes": ["The DFT code calculated the crystal as relaxed in r²SCAN, with no atom moved, in r²SCAN0, which has 25% exact exchange at every range, with the rest of exchange and correlation from r²SCAN."], "structure": {"cell": {"a": 3.456, "c": 11.365}, "sites": [["Y", "2a", 0, 0, 0], ["Al", "2c", "1/3", "2/3", 0.25], ["O", "2b", 0, 0, 0.25], ["O", "4f", "1/3", "2/3", 0.0916]], "relaxed_in": "r²SCAN", "starting_structure": "a calculated one from the Materials Project"}, "values": {"band_gap_by_r²SCAN0_in_eV": 6.51}, "notes_on_the_results": {"notes": ["Band gap (r²SCAN0): 6.51 eV, indirect, from K to Γ. The least direct gap is 6.86 eV, at Γ. r²SCAN's own gap is 4.37 eV, and its least direct gap is 4.70 eV."]}, "run_times": {"this_calculation": ["r²SCAN0 single point with band energies (10 atoms, 72 k-points, bands at 1 k-point): 9 s on 16 vCPUs (AMD EPYC)."]}}